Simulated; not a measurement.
{"series": "Selective deposition: Mo(cht)(CO)₃ [tricarbonyl(cycloheptatriene)molybdenum], after each inhibitor, on two surfaces. The first is bare Mo(110), and the second is amorphous Si₃N₄ with 4.3 NH₂ and 4.3 NH per nm²", "what_changes": "the inhibitor", "about": "These values are gathered from the members' own records, and the series may have further members that aren't given here. A pair of members is compared in the methods that have both. The methods disagree on it if two put it in opposite orders, each by more than any stated margin, and it's otherwise too close to tell if one is within that margin. Signs are counted likewise. A percentage is null where the mean size is within the margin. Agreement between methods doesn't show that they're right.", "quantities": [{"quantity": "the inhibitor's binding energy on the first clean surface less that on the second, in eV, which is negative where the first binds it more strongly", "methods_and_checks": ["Plane-wave PAW DFT, on periodic slabs. Learned potentials quenched any glass and proposed the poses and paths, and r²SCAN+rVV10 refined the lowest, so it gives the structures, bond lengths and charges. The other functionals' energies are single points on those structures, with hybrids only where the slab has a gap. A lower pose or path may exist, and only a few sorts of first reaction were searched. This method's transition states missed our check against measurements: r²SCAN+rVV10 put 18 of 19, mostly of small molecules on silicon and metals, lower against the gas than experiments do, and was off by 0.38 eV on average (76% of their mean size, or 3.7 decades in a rate at 250 °C), and rev-vdW-DF2 by 0.30 eV (59%). A second check judged r²SCAN+rVV10's mean errors by pass marks that we fixed beforehand. Its measurements are mostly of small molecules, and its desorptions mostly of weakly bound ones, near 200 K. The 55 free-energy barriers to desorption from metals were 22% off, mostly too high, which passes, but is no better than guessing one value for all (rev-vdW-DF2 was 30% off, mostly too low, and misses). Without Au and Ag r²SCAN+rVV10's error is 32%, which would miss. The 31 on bare oxides and graphite were 18% off, which passes (rev-vdW-DF2 was 29% off, and misses). The 20 prefactors of desorption were 1.5 decades off, mostly too high, which only just passes, but is no better than guessing one value for all. The 16 free-energy barriers to a first reaction on metals were 26% off, mostly too low, which misses (rev-vdW-DF2 was 26% off, mostly too low, and misses). The 14 free-energy barriers to a layer's decomposition on metals were 51% off, mostly too high, which misses, and is no better than guessing one value for all (rev-vdW-DF2 was 50% off, and misses). The worst was four times too high, in a perfect layer that left its fragments no free site, and 3 more layers gave no value. The 10 chances that a precursor reacts at a collision were 4.2 decades off, too high in 8, which misses, and is no better than guessing one value for all (rev-vdW-DF2 was 4.0 decades off, too high in 8, and misses). About half of those references are our estimates from the dose that saturates a face, whereas the calculation is for its best site. The 12 chances that H₂ or CH₄ reacts at a collision with a metal were 1.6 decades off, too high in 12, which passes (rev-vdW-DF2 was 1.0 decades off, too high in 10, and passes). The 43 full layers' densities were 27% off, which misses. On metals the outcome was right for 42 of 43 molecules that react on heating, and 18 of 27 that leave whole, which misses. Another 5 of its slowest cases hadn't ended. No rate was checked for a precursor of Mo, Ru or Hf, on a native oxide, or for any precursor on a layer. These are calculated steps on ideal slabs, and no forecast of whether or where a film grows, even where the methods agree. A rule that we built on such steps called 22 of 50 published cases of selective deposition rightly (44%), where always saying “no selectivity” gets 25."], "members": [{"member": "AcOH [acetic acid]", "note": "Its binding on Mo(110) has these doubts. The bound molecule has a bond far longer than in the gas (C–O, by 20%), so it's only loosely called whole.", "r²SCAN+rVV10": -0.92, "rev-vdW-DF2": -0.76, "optB88-vdW": -0.68}, {"member": "BuSH [butanethiol]", "r²SCAN+rVV10": -1.28, "rev-vdW-DF2": -1.14, "optB88-vdW": -0.97}, {"member": "EtOH [ethanol]", "r²SCAN+rVV10": -0.21, "rev-vdW-DF2": -0.11, "optB88-vdW": -0.06}, {"member": "Hacac [acetylacetone (enol)]", "r²SCAN+rVV10": -2.21, "rev-vdW-DF2": -1.88, "optB88-vdW": -1.58}, {"member": "Si(nPr)(OMe)₃ [trimethoxy(propyl)silane]", "note": "Its binding on Mo(110) has these doubts. The bound molecule has a bond far longer than in the gas (Si–O, by 22%), so it's only loosely called whole.", "r²SCAN+rVV10": -1.11, "rev-vdW-DF2": -0.95, "optB88-vdW": -0.68}, {"member": "SiMe₂(NMe₂)₂ [bis(dimethylamino)dimethylsilane]", "note": "Its binding on Mo(110) has these doubts. The bound molecule comes within 3.0 Å of its periodic image, so its energy includes that contact.", "r²SCAN+rVV10": -1.08, "rev-vdW-DF2": -0.89, "optB88-vdW": -0.54}, {"member": "SiMe₃(NMe₂) [(dimethylamino)trimethylsilane]", "r²SCAN+rVV10": -0.62, "rev-vdW-DF2": -0.47, "optB88-vdW": -0.29}, {"member": "aniline", "r²SCAN+rVV10": -2.58, "rev-vdW-DF2": -2.34, "optB88-vdW": -1.96}, {"member": "butanal", "r²SCAN+rVV10": -1.89, "rev-vdW-DF2": -1.68, "optB88-vdW": -1.45}, {"member": "hexyne [3-hexyne]", "r²SCAN+rVV10": -3.77, "rev-vdW-DF2": -3.45, "optB88-vdW": -3.11}, {"member": "pyridine", "r²SCAN+rVV10": -2.49, "rev-vdW-DF2": -2.23, "optB88-vdW": -1.9}], "agreement": {"margin": 0.05, "all methods": {"on_each_member's_sign": {"agree": 11, "disagree": 0}, "on_each_pair's_order": {"agree": 52, "disagree": 1, "too_close_to_tell": 2}}, "rev-vdW-DF2 against r²SCAN+rVV10": {"on_each_member's_sign": {"agree": 11, "disagree": 0}, "on_each_pair's_order": {"agree": 54, "disagree": 0, "too_close_to_tell": 1}, "mean_difference": 0.205, "mean_absolute_difference_as_percent_of_the_mean_size": 12.4, "mean_absolute_difference_in_changes_between_members_as_percent_of_their_mean_size": 7.2}, "optB88-vdW against r²SCAN+rVV10": {"on_each_member's_sign": {"agree": 11, "disagree": 0}, "on_each_pair's_order": {"agree": 52, "disagree": 1, "too_close_to_tell": 2}, "mean_difference": 0.449, "mean_absolute_difference_as_percent_of_the_mean_size": 27.2, "mean_absolute_difference_in_changes_between_members_as_percent_of_their_mean_size": 17.0}}}]}